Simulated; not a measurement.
{"formula": "Ba4Y2Cu6NiO15", "space_group": "Cm", "property": "band gap", "method": {"name": "HSE06, without phonons or spin–orbit coupling", "program": "dft", "known_error": "In our tests HSE06 left no gap in two magnets that are measured to have one of about 1 eV or more."}, "notes": ["The calculation keeps the crystal's symmetry, so it could miss a gap that needs orbitals or charges to order, or atoms to pair.", "The remaining notes are on the crystal's structure and ground state.", "r²SCAN binds monovalent Cu in oxides too weakly against divalent Cu and the metal, by about 0.1 eV for each Cu atom in our test against measurement. So it makes Cu₂O unstable against CuO and Cu, though the real one is stable.", "r²SCAN+U can choose the wrong magnetic order, or give one to a crystal that really has none.", "With a U, an order of the d orbitals can distort a crystal far more than it really does."], "caution": "The crystal's structure or ground state is in some doubt; see the notes after the results.", "values": {"band_gap_eV": 0.0, "sizes_of_the_largest_moments_within_atomic_spheres_μB": {"Ni": 1.64, "Cu": 0.69}}, "structure": {"cell": {"a": 7.7, "b": 7.732, "c": 25.14, "beta": 94.39}, "sites": [["Ba", "4b", 0, 0.25, 0], ["Ba", "4b", 0.0422, 0.25, 0.1685], ["Ba", "4b", 0.1155, 0.2499, 0.4619], ["Ba", "4b", 0.4266, 0.2501, 0.7062], ["Y", "4b", 0.0789, 0.25, 0.3153], ["Y", "4b", 0.4633, 0.25, 0.8531], ["Cu", "2a", 0.1566, 0, 0.6259], ["Cu", "2a", 0.2299, 0, 0.9196], ["Cu", "2a", 0.2711, 0, 0.0844], ["Cu", "2a", 0.312, 0, 0.2477], ["Cu", "2a", 0.3458, 0, 0.3827], ["Cu", "2a", 0.3867, 0, 0.545], ["Cu", "2a", 0.6567, 0, 0.6268], ["Cu", "2a", 0.7303, 0, 0.9211], ["Cu", "2a", 0.771, 0, 0.0841], ["Cu", "2a", 0.8124, 0, 0.2492], ["Cu", "2a", 0.8454, 0, 0.3813], ["Cu", "2a", 0.886, 0, 0.5452], ["Ni", "2a", 0.1947, 0, 0.7787], ["Ni", "2a", 0.6959, 0, 0.7834], ["O", "2a", 0.064, 0, 0.2585], ["O", "2a", 0.0924, 0, 0.3719], ["O", "2a", 0.1376, 0, 0.5506], ["O", "2a", 0.1753, 0, 0.7005], ["O", "2a", 0.2527, 0, 0.0108], ["O", "2a", 0.2895, 0, 0.1584], ["O", "2a", 0.3683, 0, 0.4722], ["O", "2a", 0.4054, 0, 0.6196], ["O", "2a", 0.4532, 0, 0.7971], ["O", "2a", 0.4767, 0, 0.91], ["O", "2a", 0.5654, 0, 0.2585], ["O", "2a", 0.5937, 0, 0.3718], ["O", "2a", 0.6379, 0, 0.5511], ["O", "2a", 0.6754, 0, 0.7019], ["O", "2a", 0.7524, 0, 0.0101], ["O", "2a", 0.7895, 0, 0.1577], ["O", "2a", 0.8677, 0, 0.4727], ["O", "2a", 0.9047, 0, 0.6197], ["O", "2a", 0.9454, 0, 0.7971], ["O", "2a", 0.9783, 0, 0.91], ["O", "4b", 0.1988, 0.2546, 0.7957], ["O", "4b", 0.2272, 0.249, 0.9088], ["O", "4b", 0.2714, 0.25, 0.0843], ["O", "4b", 0.315, 0.2507, 0.2598], ["O", "4b", 0.3434, 0.2509, 0.3734]], "relaxed_in": "r²SCAN+U (U = 2.4 eV on Ni)", "starting_structure": "a calculated one from the Materials Project"}, "ground_state": {"method": "r²SCAN+U", "program": "dft", "energy_above_hull_meV_per_atom": 17, "band_gap_eV": 0.0, "magnetic_order": "ferrimagnetic", "kind_of_order_is_decided_in_this_method": false}, "notes_on_the_results": {"notes": ["Neither spin has a gap at the Fermi level in HSE06.", "The remaining notes are on the crystal's structure and ground state.", "The crystal's relaxation began in space group Amm2 with 28 atoms in the primitive cell, and didn't keep that symmetry.", "The magnetic order is undecided, since the runs disagree on how the lowest states rank.", "Against the structure on which the magnetic orders were first compared, the lowest one's relaxation shifts atoms by up to 0.07 Å.", "The crystal comes out as a metal with its U, which suits insulators: a U favours moments, and an order of charges or orbitals that would open a gap can be missed."]}, "run_times": {"this_property": ["HSE06 single point with band energies, 2 runs (56 atoms, 9 k-points, bands at 10 k-points, spin-polarised): 4.8 to 6.1 min each on 32 vCPUs (AMD EPYC).", "PBEsol+U single point (56 atoms, 9 k-points, spin-polarised): 95 s on 4 vCPUs (AMD EPYC).", "PBEsol+U search for the lowest filling of the orbitals, with its SCF unconverged (56 atoms, 9 k-points, spin-polarised, light settings): 12 min on 4 vCPUs (AMD EPYC).", "Together these used 6.7 vCPU-hours."]}}